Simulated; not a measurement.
{"title": "The resistivity that dilute O adds to Rh2Si", "method": "Plane-wave PAW DFT in our DFT code, at 570 eV with a Fermi–Dirac smearing of 0.1 eV. In a small cell of 72 sites, r²SCAN relaxed each defect from one or more shaken starts with no symmetry, and the lowest end was searched for lower electronic and magnetic states in each functional but LAK, which is run without spin, and only where r²SCAN finds no moment. A moment that gains under 0.01 eV is dropped. That form, and up to two within 0.2 eV of it, were then relaxed with their symmetry held in a large cell of 192 sites at the crystal's own lattice, which chose between them. The resistivity is that of a lone defect in the infinite metal, to all orders in the large cell's self-consistent potential (on 3×3×3 k-points), and is averaged over its equivalent sites and orientations. One at.% is one defect for each 100 of the crystal's atoms. PBEsol, RPBE and LAK take the same structure, scaled to their own volume of the crystal. It's the cold, dilute limit, with no phonons, clusters or Kondo effect, and with no spin–orbit coupling unless that is named.", "our tests": "In our r²SCAN tests on about ten symmetric defects in six good metals, a denser mesh or a smearing of 0.04 eV changed the resistivity by at most 2%, and a cell of half the size by at most 4% (or 5% for one very weak scatterer). On 28 impurities' places, about twice as many fresh starts of the same kinds found nothing lower by more than about 0.01 eV, but other kinds of start often did. The functionals' spread is no bound on the error. Every guest between the sites also had a separate search, which began with it in a host atom's place. That found a lower form for about one in twelve, all in compounds, and their records give that form or tell of it. About half of all the guests between the sites also had a wider search in VASP, which led to a form lower than ours for about 4% of them, so some of the rest probably have one too. Where H, B, C, N, O, F, P, S, Cl or Ar stands for a host atom, it was also searched from farther off that site. That found a lower form or pair at about one site in five, as their records say. Other guests had that search only in a few roomy hosts. About 600 of the searched sites also had a wider search in VASP, which led to a still lower form or pair at about 4% of them, so some of the rest probably have one too.", "lab check": "This method passed its lab check on elemental metals. The main method differed from the measured residual resistivities of 67 solutes and vacancies, in 12 elemental metals, by 30% on average, where our limit for passing is 35%. The 6 vacancies were off by a factor of 1.6 on average (5 too high), and the 12 solutes in cobalt by a factor of 1.6 on average (11 too low). The worst was a magnetic solute, too low by a factor of 4.9 in r²SCAN, but within a quarter in three other functionals. The main method differed from 6 less certain values, among them Ru's only two, by a factor of 2.3 on average. We found no measurement for Rh, Ir or a compound.", "host": {"formula": "Rh2Si", "structure": "space group Pnma", "space group": "Pnma (62)", "a, b and c in r²SCAN, Å": [5.46, 3.926, 7.361]}, "defects": [{"defect": "O between the sites", "the added resistivity in the dilute limit, in µΩ·cm per at.%, as a mean over directions": {"r²SCAN": 50.0, "PBEsol": 47.3, "RPBE": 49.4, "LAK": 53.2}, "the methods' range, as % of their mean": 12, "that resistivity along each axis, in r²SCAN": {"a": 50.6, "b": 56.4, "c": 42.8}, "that resistivity from the small cell, in r²SCAN": {"relaxed": 50.4}, "the relaxed defect, in r²SCAN": {"nearest atoms' distances from it, Å (and those of their sites in the perfect crystal)": ["1 Si at 1.67 (1.26)", "1 Rh at 2.04 (1.76)", "1 Rh at 2.04 (1.78)"], "largest move of a host atom, Å": 0.42, "swelling of the crystal at a fixed number of sites, Å³, from the stress": 11.2, "Bader charge, e": -1.3, "host atoms' median Bader charges, e": {"Si": 1.02}}, "search": {"starts": 7, "of which ended in this form": 4, "next lowest ends, in r²SCAN": [{"eV higher, in the large cell": 0.11, "nearest atoms": {"Si": 1, "Rh": 1}, "shortest distance, Å": 1.65}, {"eV higher, in the small cell": 0.35, "nearest atoms": {"Si": 1, "Rh": 3}, "shortest distance, Å": 1.68}]}}, {"defect": "O bound to a vacancy on the Si site", "the added resistivity in the dilute limit, in µΩ·cm per at.%, as a mean over directions": {"r²SCAN": 63.5, "PBEsol": 60.5, "RPBE": 63.5, "LAK": 67.7}, "the methods' range, as % of their mean": 11, "that resistivity along each axis, in r²SCAN": {"a": 71.6, "b": 67.7, "c": 51.3}, "that resistivity from the small cell, in r²SCAN": {"relaxed": 60.6, "with the host's atoms left on their sites": 49.9}, "the relaxed defect, in r²SCAN": {"nearest atoms' distances from it, Å (and those of their sites in the perfect crystal)": ["1 Rh at 2.07 (1.86)", "1 Rh at 2.11 (2.29)", "1 Rh at 2.13 (2.20)", "1 Rh at 2.15 (2.13)", "1 Rh at 2.20 (2.08)"], "largest move of a host atom, Å": 0.27, "distance from the site's middle, Å": 0.96, "swelling of the crystal at a fixed number of sites, Å³, from the stress": 0.2, "Bader charge, e": -0.91, "host atoms' median Bader charges, e": {"Si": 1.01}}, "search": {"starts": 7, "of which ended in this form": 3, "next lowest ends, in r²SCAN": [{"eV higher, in the large cell": 0.13, "nearest atoms": {"Rh": 4}, "shortest distance, Å": 2.05}]}}, {"defect": "O bound to a vacancy on the Rh site 4c (number 1)", "the added resistivity in the dilute limit, in µΩ·cm per at.%, as a mean over directions": {"r²SCAN": 46.9, "PBEsol": 44.7, "RPBE": 45.9, "LAK": 48.8}, "the methods' range, as % of their mean": 9, "that resistivity along each axis, in r²SCAN": {"a": 49.8, "b": 52.6, "c": 38.4}, "that resistivity from the small cell, in r²SCAN": {"relaxed": 45.7, "with the host's atoms left on their sites": 41.1}, "the relaxed defect, in r²SCAN": {"nearest atoms' distances from it, Å (and those of their sites in the perfect crystal)": ["1 Si at 1.74 (1.78)", "1 Si at 1.81 (1.95)", "1 Rh at 2.14 (2.03)"], "largest move of a host atom, Å": 0.17, "distance from the site's middle, Å": 1.17, "swelling of the crystal at a fixed number of sites, Å³, from the stress": 0.8, "Bader charge, e": -1.5, "host atoms' median Bader charges, e": {"Si": 1.01}}, "search": {"starts": 10, "of which ended in this form": 3, "next lowest ends, in r²SCAN": [{"eV higher, in the large cell": 0.01, "nearest atoms": {"Si": 1}, "shortest distance, Å": 1.68}, {"eV higher, in the large cell": 0.1, "nearest atoms": {"Si": 1}, "shortest distance, Å": 1.66}, {"eV higher, in the small cell": 0.37, "nearest atoms": {"Si": 1, "Rh": 2}, "shortest distance, Å": 1.67}]}, "doubts": ["Some of these results are doubtful; see the notes after them."], "notes_on_the_results": {"doubts": ["Another form lies within 0.04 eV, and may be the real one."]}}, {"defect": "O bound to a vacancy on the Rh site 4c (number 2)", "the added resistivity in the dilute limit, in µΩ·cm per at.%, as a mean over directions": {"r²SCAN": 45.6, "PBEsol": 43.1, "RPBE": 44.5, "LAK": 47.8}, "the methods' range, as % of their mean": 10, "that resistivity along each axis, in r²SCAN": {"a": 51.6, "b": 49.0, "c": 36.3}, "that resistivity from the small cell, in r²SCAN": {"relaxed": 46.4, "with the host's atoms left on their sites": 35.8}, "the relaxed defect, in r²SCAN": {"nearest atoms' distances from it, Å (and those of their sites in the perfect crystal)": ["1 Si at 1.69 (1.58)", "1 Si at 1.80 (2.22)"], "largest move of a host atom, Å": 0.43, "distance from the site's middle, Å": 0.95, "swelling of the crystal at a fixed number of sites, Å³, from the stress": 0.1, "Bader charge, e": -1.55, "host atoms' median Bader charges, e": {"Si": 1.01}}, "search": {"starts": 11, "of which ended in this form": 1, "next lowest ends, in r²SCAN": [{"eV higher, in the large cell": 0.2, "nearest atoms": {"Si": 1}, "shortest distance, Å": 1.66}, {"eV higher, in the small cell": 0.52, "nearest atoms": {"Si": 1}, "shortest distance, Å": 1.66}, {"eV higher, in the small cell": 0.68, "nearest atoms": {"Si": 1}, "shortest distance, Å": 1.68}]}}], "where it sits": {"about": "Each place's energy over the lowest one's, in eV, with any host atom that it replaces returned to the crystal. Vibrations are left out, and this doesn't say how much dissolves. The energies depend on the host's chemical potentials, and are given at the two outer bounds, where one of its own point defects costs nothing. A compound that forms a second phase first can stop an eV or more short of either. A functional is left out if those defects lack it, or if in it they would form by themselves. A place that is lowest at both bounds is lowest at any composition, and otherwise these don't settle it.", "at the bound that is rich in Rh": {"between the sites": {"r²SCAN": 0.76, "PBEsol": 0.59, "RPBE": 0.63}, "bound to a vacancy on the Si site": {"r²SCAN": 0.0, "PBEsol": 0.0, "RPBE": 0.0}, "bound to a vacancy on the Rh site 4c (number 1)": {"r²SCAN": 1.1, "PBEsol": 1.0, "RPBE": 0.91}, "bound to a vacancy on the Rh site 4c (number 2)": {"r²SCAN": 1.01, "PBEsol": 0.95, "RPBE": 0.81}}, "at the bound that is rich in Si": {"between the sites": {"r²SCAN": 1.15, "PBEsol": 1.03, "RPBE": 1.12}, "bound to a vacancy on the Si site": {"r²SCAN": 3.19, "PBEsol": 3.19, "RPBE": 3.09}, "bound to a vacancy on the Rh site 4c (number 1)": {"r²SCAN": 0.1, "PBEsol": 0.05, "RPBE": 0.1}, "bound to a vacancy on the Rh site 4c (number 2)": {"r²SCAN": 0.0, "PBEsol": 0.0, "RPBE": 0.0}}, "halfway between those": {"between the sites": {"r²SCAN": 0.46, "PBEsol": 0.34, "RPBE": 0.47}, "bound to a vacancy on the Si site": {"r²SCAN": 1.09, "PBEsol": 1.12, "RPBE": 1.14}, "bound to a vacancy on the Rh site 4c (number 1)": {"r²SCAN": 0.1, "PBEsol": 0.05, "RPBE": 0.1}, "bound to a vacancy on the Rh site 4c (number 2)": {"r²SCAN": 0.0, "PBEsol": 0.0, "RPBE": 0.0}}}, "series": ["The resistivity of O between the sites in conductors for wiring", "The resistivity of foreign atoms between the sites of Rh2Si", "The resistivity of O in place of an atom in conductors for wiring", "The resistivity of foreign atoms on the Si site of Rh2Si", "The resistivity of foreign atoms on the Rh site 4c (number 1) of Rh2Si", "The resistivity of foreign atoms on the Rh site 4c (number 2) of Rh2Si"], "structures, in r²SCAN": {"crystal": {"primitive vectors, Å": [[0.0, -3.9258, 0.0], [-5.4601, 0.0, 0.0], [0.0, 0.0, -7.3606]], "atoms, Å": ["Si -1.2209 -2.9444 -0.7803", "Si -4.2392 -0.9815 -6.5803", "Si -3.951 -2.9444 -2.9", "Si -1.5091 -0.9815 -4.4607", "Rh -5.319 -0.9815 -1.4412", "Rh -0.1411 -2.9444 -5.9194", "Rh -2.5889 -0.9815 -2.2391", "Rh -2.8712 -2.9444 -5.1215", "Rh -3.5961 -2.9444 -0.5171", "Rh -1.864 -0.9815 -6.8435", "Rh -0.866 -2.9444 -3.1632", "Rh -4.5941 -0.9815 -4.1974"], "supercell, in primitive vectors": [[0, 0, 2], [2, 2, 1], [-2, 2, -1]]}, "O between the sites": {"place in the crystal, Å": [-0.633, 0.137, -0.045], "nearest atoms, from there": ["O 0 0 0", "Si -0.838 1.055 -0.995", "Rh 0.504 1.073 1.659", "Rh -1.509 -1.212 0.658", "Rh 0.848 -1.241 -1.5", "Si 2.046 -1.211 0.901", "Rh 2.521 0.783 -0.429", "Rh -1.237 2.84 0.551", "Rh -1.943 -1.123 -2.207", "Rh -3.066 0.831 -0.461", "Si -0.631 -3.087 -0.769", "Rh 0.799 2.825 -1.42", "Rh -0.185 0.845 -3.181", "Si -0.942 -1.138 2.984", "Rh -2.238 0.868 2.327", "Rh 0.458 -3.054 1.43", "Si 1.845 2.828 0.805", "Rh 1.437 -1.117 3.183", "Si 2.169 0.839 -2.838", "Rh 3.233 0.819 2.291", "Rh 2.555 -3.112 -0.467", "Si -3.827 -1.131 0.809", "Rh -1.964 2.827 -2.25", "Si -0.83 2.822 2.949", "Rh 3.536 -1.126 -2.199", "Rh -3.015 -3.111 -0.488", "Rh -0.221 0.846 4.276"]}, "O bound to a vacancy on the Si site": {"place in the crystal, Å": [-1.221, -2.944, -0.78], "nearest atoms, from there": ["O -0.34 0.783 -0.446", "Rh -2.18 0.007 0.235", "Rh 0.327 -0.019 -2.306", "Rh -0.552 -1.938 1.284", "Rh -0.565 1.965 1.333", "Rh 1.095 0.008 2.297", "Rh 1.384 -2.028 -0.722", "Rh 1.453 2.043 -0.64", "Rh -1.374 -1.998 -1.476", "Rh -1.472 1.964 -1.709", "Rh 3.057 0.002 0.269", "Si 2.347 -1.941 1.508", "Rh -1.617 -0.021 3.008", "Si 2.707 -0.011 -2.087", "Si 2.422 1.949 1.572", "Si -2.818 -0.037 -2.123", "Si -2.924 -1.928 1.546", "Si -2.965 1.957 1.554", "Si 0.007 -3.922 -0.01", "Si 0.039 3.97 -0.006", "Si -0.292 -1.938 -3.678", "Si -0.269 -1.965 3.681", "Si -0.274 1.962 3.687", "Si -0.205 1.957 -3.771", "Rh 2.077 -1.951 -3.42", "Rh 2.127 1.957 -3.402"]}, "O bound to a vacancy on the Rh site 4c (number 1)": {"place in the crystal, Å": [-5.319, -0.981, -1.441], "nearest atoms, from there": ["O 0.115 -0.721 0.917", "Si -1.283 -1.821 0.596", "Si 1.02 0.076 2.173", "Si -1.417 1.979 0.662", "Rh -0.948 1.958 -1.663", "Rh 1.713 1.992 0.904", "Si 1.415 1.941 -1.472", "Rh -2.719 0.002 -0.782", "Rh -0.993 -1.994 -1.745", "Rh 0.755 -0.016 -2.734", "Si 1.399 -1.992 -1.499", "Rh 1.814 -2.027 0.888", "Rh 2.76 -0.014 -0.82", "Rh -2.123 0.023 1.977", "Si -1.617 0.001 -2.977", "Rh -0.314 1.97 2.849", "Rh -0.304 -2.062 2.991", "Rh 0.015 -3.896 -0.007", "Rh 3.399 -0.007 1.94", "Rh -0.007 3.946 0.013", "Rh -3.714 -1.957 0.921", "Rh -3.784 1.977 0.926", "Si 4.076 1.959 0.655", "Rh 0.701 0 4.562", "Si 4.161 -1.962 0.656", "Si 1.078 3.939 2.225"]}, "O bound to a vacancy on the Rh site 4c (number 2)": {"place in the crystal, Å": [-3.596, -2.944, -0.517], "nearest atoms, from there": ["O 0.25 0 -0.92", "Si 1.947 0 -0.32", "Si -0.561 -1.926 1.309", "Si -0.561 1.926 1.309", "Si -0.389 0 -2.488", "Rh -1.943 0 1.842", "Rh 0.695 0 2.662", "Rh -1.75 -2.007 -0.815", "Rh -1.75 2.007 -0.815", "Rh 1.794 -1.967 1.021", "Rh 1.794 1.967 1.021", "Rh 1.074 -2.08 -1.75", "Rh 1.074 2.08 -1.75", "Si -3.129 0 -0.263", "Rh -2.714 0 -2.597", "Rh 2.743 0 -2.618", "Rh 0.01 -3.932 0.019", "Rh 0.01 3.932 0.019", "Rh 3.44 0 1.944", "Rh -0.996 -1.973 -3.641", "Rh -0.996 1.973 -3.641", "Rh -1.001 -1.952 3.667", "Rh -1.001 1.952 3.667", "Rh 3.751 -1.968 -0.932", "Rh 3.751 1.968 -0.932", "Rh -3.778 1.966 1.059", "Rh -3.778 -1.966 1.059"]}}, "run_times": ["r²SCAN relaxation of the perfect crystal in our DFT code (12 atoms): 43 s on 8 vCPUs (AMD EPYC).", "r²SCAN relaxations from several starts, without symmetry, in our DFT code, 4 runs (72 to 73 atoms): 2,971 to 5,808 s each on 16 vCPUs (AMD EPYC, Intel Xeon, Intel Xeon 6975P-C).", "r²SCAN relaxation in our DFT code, in which at least one calculation stopped for want of memory, 7 runs: 547 to 1,660 s each on 16 vCPUs (AMD EPYC, AMD EPYC 9755, Intel Xeon, Intel Xeon 6975P-C).", "r²SCAN relaxation in our DFT code, 7 runs (192 to 193 atoms): 28 to 41 s each on one H100.", "r²SCAN relaxation in our DFT code, 3 runs (192 to 193 atoms): 668 to 1,275 s each on 16 vCPUs (AMD EPYC 9755, Intel Xeon 6975P-C).", "r²SCAN search for lower electronic states in our DFT code, 4 runs (72 to 73 atoms): 535 to 1,754 s each on 16 vCPUs (AMD EPYC 9755, AMD EPYC 9R45, Intel Xeon).", "PBEsol stresses of the perfect crystal, for its volume, in our DFT code (12 atoms): 81 s on 8 vCPUs (AMD EPYC).", "PBEsol search for lower electronic states in our DFT code, 4 runs (72 to 73 atoms): 326 to 678 s each on 16 vCPUs (AMD EPYC, Intel Xeon, Intel Xeon 6975P-C).", "RPBE stresses of the perfect crystal, for its volume, in our DFT code (12 atoms): 82 s on 8 vCPUs (AMD EPYC).", "RPBE search for lower electronic states in our DFT code, 4 runs (72 to 73 atoms): 375 to 642 s each on 16 vCPUs (AMD EPYC, AMD EPYC 9755, Intel Xeon 6975P-C).", "r²SCAN residual resistivity in our DFT code, in which at least one calculation stopped for want of memory: 960 s on 16 vCPUs (AMD EPYC 9755).", "r²SCAN residual resistivity in our DFT code (193 atoms): 45 s on one H100.", "PBEsol residual resistivity in our DFT code, in which at least one calculation stopped for want of memory, 2 runs: 479 to 613 s each on 16 vCPUs (Intel Xeon, Intel Xeon 6975P-C).", "PBEsol residual resistivity in our DFT code, 2 runs (192 to 193 atoms): 40 to 41 s each on one H100.", "RPBE residual resistivity in our DFT code, in which at least one calculation stopped for want of memory: 374 s on 16 vCPUs (AMD EPYC).", "RPBE residual resistivity in our DFT code (193 atoms): 45 s on one H100.", "LAK stresses of the perfect crystal, for its volume, in our DFT code (12 atoms): 103 s on 8 vCPUs (AMD EPYC).", "LAK residual resistivity in our DFT code, in which at least one calculation stopped for want of memory, 3 runs: 305 to 896 s each on 16 vCPUs (AMD EPYC, AMD EPYC 9755, Intel Xeon 6975P-C).", "LAK residual resistivity in our DFT code, 3 runs (192 to 193 atoms): 31 to 43 s each on one H100.", "r²SCAN residual resistivity in our DFT code, 10 runs (72 to 192 atoms): 383 to 2,128 s each on 16 vCPUs (AMD EPYC, AMD EPYC 9755, Intel Xeon, Intel Xeon 6975P-C, Intel Xeon Platinum 8488C).", "r²SCAN single point on the perfect supercell in our DFT code, 2 runs (72 to 192 atoms): 31 to 73 s each on 16 vCPUs (AMD EPYC).", "PBEsol single point on the perfect supercell in our DFT code (192 atoms): 37 s on 16 vCPUs (AMD EPYC).", "RPBE single point on the perfect supercell in our DFT code (192 atoms): 45 s on 16 vCPUs (AMD EPYC).", "r²SCAN stresses of the perfect crystal, for its volume, in our DFT code (12 atoms): 87 s on 8 vCPUs (AMD EPYC).", "RPBE residual resistivity in our DFT code, 3 runs (192 atoms): 360 to 785 s each on 16 vCPUs (AMD EPYC, Intel Xeon 6975P-C).", "LAK residual resistivity in our DFT code (192 atoms): 1,390 s on 16 vCPUs (Intel Xeon).", "PBEsol residual resistivity in our DFT code, 2 runs (192 atoms): 489 to 875 s each on 16 vCPUs (Intel Xeon, Intel Xeon 6975P-C)."]}